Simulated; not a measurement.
{"formula": "FeSeBr7", "space_group": "Pc", "property": "magnetic ordering temperature, exchange couplings and magnons", "method": {"name": "r²SCAN+U+rVV10 (U = 2.5 eV on Fe) fit to collinear orders' energies, with a classical Monte Carlo", "program": "The DFT code and UppASD 6.0.2", "known_error": "On oxides and fluorides with a U it was mostly too low, and came within a quarter of the measured ordering temperature for 7 of 9 in our first test but only 1 of 11 in a second, where it gave 0.1 to 2 times the measured one, and it was far too high for a ferromagnetic iodide."}, "notes": ["The couplings are from the energies of collinear orders, with the relaxed crystal held. 13 runs were made, in cells of up to 36 atoms. The k-meshes have 9 to 18 points.", "The Curie–Weiss temperature is much rougher than an ordering temperature, and can have the wrong sign where couplings compete.", "With the same couplings, quantum spins S would have mean-field and Curie–Weiss temperatures (S + 1)/S times as large as these classical ones.", "With a U the couplings and magnons may still be too strong. Classical spins order too low, which can hide that in the temperature.", "The remaining notes are on the crystal's structure and ground state.", "In our tests on five chlorides and bromides, the gap in r²SCAN with a U was up to 1.5 eV too narrow.", "r²SCAN+U+rVV10 can choose the wrong magnetic order, or give one to a crystal that really has none."], "caution": "Some of these results are doubtful; see the notes after them.", "values": {"neel_temperature_K": null}, "structure": {"cell": {"a": 6.508, "b": 6.448, "c": 14.611, "beta": 100.38}, "sites": [["Fe", "2a", 0, 0.0054, 0], ["Se", "2a", 0.2778, 0.4242, 0.1637], ["Br", "2a", 0.1246, 0.3704, 0.765], ["Br", "2a", 0.3412, 0.1282, 1.0017], ["Br", "2a", 0.4726, 0.1954, 0.2712], ["Br", "2a", 0.5492, 0.3621, 0.6342], ["Br", "2a", 0.7789, 0.1488, 0.8703], ["Br", "2a", 0.9043, 0.1263, 0.1394], ["Br", "2a", 0.9779, 0.3573, 0.4922]], "relaxed_in": "r²SCAN+U+rVV10 (U = 2.5 eV on Fe)", "starting_structure": "a measured one from the Crystallography Open Database"}, "ground_state": {"method": "r²SCAN+U+rVV10", "program": "dft", "energy_above_hull_meV_per_atom": 18, "magnetic_order": "antiferromagnetic"}, "notes_on_the_results": {"notes": ["The fit is too poor for any of the figures below to be given as a value. Such a misfit comes from couplings of more than two spins, from orbitals that are filled differently in different orders, or from longer couplings than could be fitted.", "They are fitted to E = −Σ J e·e over pairs of unit vectors, so a positive J favours parallel spins. There are 5 couplings, out to 9.2 Å, which take in those of longer bonds. Of the couplings, 4 are too small to tell from none, and taken as none. The fit has no separate term for one bond within that reach, at 9.16 Å, so its coupling is either missing or taken in by others. The fit misses the energies by 0.39 meV per spin, where those energies span 1.9 meV per spin. The spins are Fe 5.0 μB, by the orders' net moments.", "The chief couplings in meV, each with the first atom's number of such neighbours and how their spins lie: Fe–Fe −0.53 (2 at 6.51 Å, opposed).", "All of one atom's couplings add up to: Fe +1.07 meV. In such a sum each counts as positive where it favours this order. In the model, parallel spins lie 1.1 meV per spin above this order, with the structure held.", "In the model this order is stable against every small turn, so no spiral, canting or other order lies lower.", "In a classical Monte Carlo (UppASD) it orders at 0.11 K, against 4.1 K in mean field. Its couplings of over a twentieth of the strongest join the spins only into chains. The Monte Carlo's figure then rests on what little holds the order together, and on the shape of the sample that was simulated, so it isn't given as a value. Whether and where the real crystal orders would also depend on quantum fluctuations and on the anisotropy, which is left out. The Curie–Weiss temperature is −4.1 K for these classical spins.", "Magnons, by UppASD's linear spin-wave theory without anisotropy: their band is 0.43 meV wide, and long waves travel at 0.42 km/s in the fastest direction. The long waves' speed in the slowest direction couldn't be settled."]}, "run_times": {"this_property": ["r²SCAN+U+rVV10 single point, 13 runs (spin-polarised): from 10 s (18 atoms, 18 k-points) to 34 s (36 atoms, 12 k-points) on 16 vCPUs (AMD EPYC), summing to 3.9 min.", "UppASD, classical Heisenberg Monte Carlo temperature scan with the model's ground state and spin waves (4 spins and 4 couplings per cell, supercells of some thousands of spins): 27 s on 16 vCPUs (AMD EPYC).", "Together these used 70 vCPU-minutes."]}}